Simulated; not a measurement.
{"formula": "Be2SnGeAs4", "space_group": "I-4", "property": "point defect", "of": {"defect": "O on As's site"}, "method": {"name": "HSE06 supercell at one k-point, with the atoms held where r²SCAN left them after a search in PBEsol, and corrected for its size", "program": "VASP 6.6.1, with our DFT code for the band gap and the permittivities, our DFT code for the step to the valence-band top, and pydefect 0.10.1 for the correction", "known_error": "Twenty donors' levels were 0.13 eV from measured ones on average, but the eight deeper than 0.1 eV were 0.3 off and the worst 1.2. Any check of this hybrid's levels against measurement, here or in the notes, used r²SCAN's step from the supercell's highest filled level to the valence-band top. None was repeated with the hybrid's own step, which is used here. That step is calculated in our DFT code, and is taken to be the same in VASP."}, "notes": ["Charges from +1 to −3 were calculated, in a supercell of 48 atoms whose images lie 10.3 Å apart. There, at one mean-value k-point, away from Γ, VASP relaxed 17 defect structures with PBEsol, and then, with r²SCAN, the best at each charge that the defect held. A relaxation stops, often at its first step in the second functional, once it is predicted to gain under 4 meV more in the first or 8 meV in the second, and that gain is counted. One that runs out of steps may have up to 50 meV left. The size correction (after Kumagai and Oba) uses a static permittivity of 12.8 to 12.9 by axis.", "Only the nearest neighbours are listed, so longer bonds may be left out.", "The remaining notes are on the crystal's structure and ground state.", "With spin–orbit coupling a gap in r²SCAN is usually too narrow, so it needn't be nearer the real one than the gap without."], "caution": "Some of these results are doubtful; see the notes after them.", "values": {"host_band_gap_eV": 1.3, "stable_charges": [1, 0, -1, -2], "transition_levels": [{"charges": "+1/0", "above_valence_band_eV": 0.16, "below_conduction_band_eV": 1.15}, {"charges": "0/-1", "above_valence_band_eV": 0.39, "below_conduction_band_eV": 0.92}, {"charges": "-1/-2", "above_valence_band_eV": 1.1, "below_conduction_band_eV": 0.2}]}, "structure": {"cell": {"a": 5.509, "c": 11.079}, "sites": [["Be", "2a", 0, 0, 0], ["Be", "2c", 0, 0.5, 0.25], ["Sn", "2b", 0, 0, 0.5], ["Ge", "2d", 0, 0.5, 0.75], ["As", "8g", 0.21, 0.2363, 0.1298]], "relaxed_in": "r²SCAN", "starting_structure": "a calculated one from the Open Quantum Materials Database"}, "ground_state": {"method": "r²SCAN", "program": "our DFT code", "energy_above_hull_meV_per_atom": 11, "magnetic_order": "none"}, "notes_on_the_results": {"notes": ["VASP then ran HSE06 on five of the defect's structures and on the perfect cell, with the atoms held. Those are the states that were stable in r²SCAN or might become so, and the hybrid hasn't tested any other charge. The valence-band top is the perfect cell's highest level, moved by HSE06's own step from its k-point to the true top, and the gap of 1.3 eV is HSE06's by our DFT code. These values leave out spin–orbit coupling, which narrows the ground state's gap by 0.10 eV. The step from the perfect cell's highest filled level to the valence-band top is 0.64 eV, by two HSE06 runs in our DFT code on r²SCAN's structures: the perfect supercell at its one k-point, and the crystal's own cell on a k-mesh. Having only one k-point shifts that level, usually downwards through the exact exchange, and counting the step from it cancels that error.", "As the Fermi level rises through the gap, the defect's charge goes from +1 to 0, then −1, then −2. (+1/0) lies 0.16 eV above the valence-band top and 1.15 eV below the conduction-band bottom. (0/−1) lies 0.39 eV above the valence-band top and 0.92 eV below the conduction-band bottom. (−1/−2) lies 1.10 eV above the valence-band top and 0.20 eV below the conduction-band bottom.", "Counting from the valence-band top, the study from r²SCAN's energies, in the same gap, has (+1/0) at 0.10 eV; (0/−1) at 0.33 eV; (−1/−2) at 1.05 eV.", "At a charge of +1, it has 2 Be at 1.63 Å and 1 Sn at 2.19 Å, where As had 2 Be at 2.26 to 2.29 Å, 1 Ge at 2.45 Å and 1 Sn at 2.59 Å (of which 1 Ge is now 3.43 Å away), and lies 0.5 Å off the site. At a charge of 0, with one unpaired electron and 49% of the atoms' spin on one Ge, it has 2 Be at 1.63 Å and 1 Sn at 2.19 Å, where As had 2 Be at 2.26 to 2.29 Å, 1 Ge at 2.45 Å and 1 Sn at 2.59 Å (of which 1 Ge is now 3.16 Å away), and lies 0.6 Å off the site. At a charge of −1, it has 2 Be at 1.57 Å and 1 Sn at 2.27 Å, where As had 2 Be at 2.26 to 2.29 Å, 1 Ge at 2.45 Å and 1 Sn at 2.59 Å (of which 1 Ge is now 3.10 Å away), and lies 0.8 Å off the site. At a charge of −2, with one unpaired electron and 41% of the atoms' spin on one Sn and one Ge, it has 2 Be at 1.52 Å and 1 Sn at 2.57 Å, where As had 2 Be at 2.26 to 2.29 Å, 1 Ge at 2.45 Å and 1 Sn at 2.59 Å (of which 1 Ge is now 3.08 Å away), and lies 0.9 Å off the site.", "That near the conduction-band bottom, and at so high a charge, (−1/−2) may not lie in the gap at all, given the error of the correction for the cell's size. Not every starting structure settled in the search for a distortion that traps a hole at a charge of −1, so a lower state at a charge of 0 may have been missed.", "The charge 0 is stable by only 0.12 eV, which is within this method's error, so it may not be stable at all.", "The remaining notes are on the crystal's structure and ground state.", "At its size, the gap in r²SCAN is typically 20 to 40% too narrow, by our tests, and can be under half the real one."]}, "run_times": {"this_property": ["Our DFT code, r²SCAN single point (8 atoms, 4×4×4 k-mesh): 7 s on 4 vCPUs (AMD EPYC).", "Our DFT code, HSE06 single point with band energies (8 atoms, 5×5×5 k-mesh, bands at 2 k-points): 60 s on 16 vCPUs (AMD EPYC).", "Our DFT code, r²SCAN single point with band energies (8 atoms, 128 k-points, bands at 4 k-points): 23 s on 4 vCPUs (Intel Xeon).", "Our DFT code, r²SCAN DFPT Γ-point phonons, permittivity and Born charges with their ground state (8 atoms, 128 k-points, 432-point k-mesh for the density and further k-points of its own for the field's response): 59 s on 16 vCPUs (AMD EPYC).", "pydefect, finite-size charge corrections, 22 runs: 2 to 3 s each on 4 vCPUs, summing to 56 s.", "Our DFT code, HSE06 single point of the perfect supercell for the step to the valence-band top (48 atoms, 1 k-point): 21 s on 16 vCPUs (Intel Xeon).", "Our DFT code, HSE06 single point with band edges for the step to the valence-band top (8 atoms, 125 k-points): 21 s on 16 vCPUs (Intel Xeon).", "Its runs, timed or not, include those on the perfect crystal, and the semilocal search for the defect's structures."]}}